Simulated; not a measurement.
{"formula": "K3Si(NO3)F6", "space_group": "P6_3/mmc", "property": "electronic permittivity and Born charges", "method": {"name": "HSE06 perturbation theory, with the ions held, on the structure from r²SCAN", "program": "dft", "known_error": "In our tests of HSE06 on 19 crystals without moments, the electronic permittivity was typically 2% from the measured one, and at worst 35% too low."}, "notes": ["The indices and the reflectance, at normal incidence, hold well below the gap and above the vibrations, and the polarisability is by Clausius and Mossotti's relation. A single permittivity is a mean over directions, and the single index and the reflectance follow from the mean electronic permittivity. The principal indices are listed lowest first, and the birefringence is their spread.", "Tensors have x along a and y in the plane of a and b, and a Born tensor is that of the atom at its site's listed position, with a row for each direction of the field. An element's sites are numbered in the structure's order.", "The structure's stability wasn't tested in HSE06.", "The remaining notes are on the crystal's structure and ground state.", "The gap in r²SCAN is typically 20 to 30% too narrow, by our tests."], "values": {"electronic_permittivity": 2.01, "refractive_index": 1.42, "principal_refractive_indices": [1.365, 1.442, 1.442], "birefringence": 0.077, "reflectance_below_the_gap": 0.03, "electronic_polarisability_Å3_per_formula_unit": 11.6, "electronic_permittivity_tensor": [[2.08, 0, 0], [0, 2.08, 0], [0, 0, 1.86]], "born_charges_e": [{"site": "K1", "mean": 1.18, "tensor": [[1.16, 0, 0], [0, 1.16, 0], [0, 0, 1.2]]}, {"site": "K2", "mean": 1.22, "tensor": [[1.29, 0, 0], [0, 1.29, 0], [0, 0, 1.1]]}, {"site": "Si", "mean": 3.35, "tensor": [[3.38, 0, 0], [0, 3.38, 0], [0, 0, 3.29]]}, {"site": "N", "mean": 1.94, "tensor": [[2.77, 0, 0], [0, 2.77, 0], [0, 0, 0.26]]}, {"site": "O", "mean": -1.07, "tensor": [[-0.79, 0, 0], [0, -1.99, 0], [0, 0, -0.42]]}, {"site": "F", "mean": -0.95, "tensor": [[-0.81, 0, 0], [0, -1.1, -0.23], [0, -0.2, -0.95]]}]}, "structure": {"cell": {"a": 5.588, "c": 14.282}, "sites": [["K", "2b", 0, 0, 0.25], ["K", "4f", "1/3", "2/3", 0.5902], ["Si", "2a", 0, 0, 0], ["N", "2c", "1/3", "2/3", 0.25], ["O", "6h", 0.4629, 0.9258, 0.25], ["F", "12k", 0.1431, 0.2862, 0.0684]], "relaxed_in": "r²SCAN", "starting_structure": "a calculated one from the Materials Project"}, "ground_state": {"method": "r²SCAN", "program": "dft", "energy_above_hull_meV_per_atom": 0, "magnetic_order": "none"}, "run_times": {"this_property": ["HSE06 single point (28 atoms, 9 k-points): 15 s on 16 vCPUs (AMD EPYC).", "HSE06 DFPT permittivity and Born charges with their ground state (28 atoms, 9 k-points, further k-points of its own for the field's response): 49 s on 16 vCPUs (AMD EPYC).", "Together these used 17 vCPU-minutes."]}}